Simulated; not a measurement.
{"material": "amorphous Sr₀.₈Al₀.₂O₀.₆₇N₀.₂₉ on GaAs", "family": "amorphous insulators on silicon, germanium and other cubic channels", "design": {"channel": "GaAs", "host": "Sr", "guest": "Al", "share": 0.2, "nitrogen": 0.3}, "what": "one cell of amorphous Sr₀.₈Al₀.₂O₀.₆₇N₀.₂₉", "formula": "Al11Sr44N15O38", "method": "Quenched from the melt with the learned potential PET-MAD, which also gave the vibrations, and relaxed with its cell in r²SCAN (our DFT code). The gap with vibrations is from one snapshot, so its difference from the gap at rest is noisy. A gap is at Γ. It passes over one filled level for every 20 anions, and up to as many empty ones that are spread over fewer than ten atoms. The optical permittivity is from r²SCAN in VASP.", "check_against_measurements": {"summary": "This method failed its check, against internal photoemission from one group on 12 channels and photoemission from seven groups on silicon. Between channels, a change in the insulator's conduction edge over the channel's valence edge was 0.68 eV off (root mean square), where 0.5 was allowed and predicting no change gives 0.70. A change of insulator was 0.69 eV off for electrons, against 0.64, and 0.87 for holes, against 0.92. Without silica, both were about twice as far off as predicting no change. Against internal photoemission, the conduction edges of insulators other than silica lay 0.5 eV too low on silicon, on average, and 0.5 eV too high on germanium. Barriers for holes were 0.7 eV too high on average, and Al₂O₃'s and HfO₂'s on silicon 0.9 to 2.3 eV too high. Nine of the alloy channels weren't compared, SiGe among them. The channel's gap, which the barrier for electrons subtracts, is unchecked, as are the density, the permittivity and the bonds.", "properties": {}}, "caveats": ["By our own rule, a cell is partly crystallised if its cations' strongest Bragg peak is over half a perfect crystal's. Glassy ones have 0.15 to 0.4 of it, and some lie between.", "The hybrid's gaps of these glasses can miss those of real films by about 2 eV either way. Silica's is 9.9 eV against a measured 8.9 (Afanas'ev and Stesmans, 2000)."], "quench_ps": 13.8, "partly_crystallised": false, "gap_ev": {"r2scan": 1.703, "hse06": 2.406, "dielectric_dependent_pbe0": 2.77, "dielectric_dependent_pbe0_with_vibrations": 2.645}, "cations": {"Al": {"anions_around": 3.909, "median_bond_angstrom": 1.828}, "Sr": {"anions_around": 5.023, "median_bond_angstrom": 2.546}}, "largest_force_left_ev_angstrom": 0.063, "structure_from_learned_potential": {"lattice_angstrom": [[12.731, 0.0, 0.0], [0.0, 12.731, 0.0], [0.0, 0.0, 12.731]], "sites_fractional": [["Sr", 0.7769, 0.6402, 0.5694], ["O", 0.9476, 0.9403, 0.373], ["N", 0.8802, 0.3629, 0.895], ["Sr", 0.5097, 0.8713, 0.7772], ["Sr", 0.6598, 0.6103, 0.2944], ["Sr", 0.5435, 0.8683, 0.0794], ["O", 0.0217, 0.0814, 0.0937], ["Sr", 0.4123, 0.2637, 0.4638], ["Sr", 0.0502, 0.0041, 0.5351], ["Sr", 0.5567, 0.0591, 0.5872], ["Al", 0.7774, 0.2567, 0.9127], ["N", 0.1922, 0.4036, 0.1135], ["Sr", 0.4624, 0.5402, 0.6024], ["Al", 0.9429, 0.6821, 0.2566], ["Sr", 0.8212, 0.0592, 0.0654], ["Al", 0.3422, 0.9462, 0.4912], ["Sr", 0.9797, 0.7159, 0.7765], ["Sr", 0.4637, 0.3061, 0.7793], ["Sr", 0.5855, 0.1073, 0.9257], ["O", 0.6044, 0.0231, 0.7575], ["Sr", 0.4355, 0.5856, 0.9079], ["O", 0.7548, 0.2427, 0.0515], ["O", 0.3823, 0.9916, 0.8778], ["Sr", 0.6445, 0.3822, 0.4607], ["O", 0.3979, 0.2055, 0.242], ["O", 0.8452, 0.1281, 0.881], ["Al", 0.8806, 0.5095, 0.8686], ["N", 0.1776, 0.676, 0.9049], ["O", 0.6581, 0.7673, 0.1886], ["N", 0.2699, 0.0876, 0.0776], ["N", 0.2646, 0.3847, 0.404], ["O", 0.7745, 0.0914, 0.2537], ["Sr", 0.0501, 0.2659, 0.0769], ["O", 0.1399, 0.9327, 0.9849], ["Sr", 0.3475, 0.391, 0.2241], ["O", 0.1295, 0.9416, 0.2213], ["Sr", 0.0326, 0.7955, 0.0205], ["N", 0.0752, 0.3306, 0.7074], ["Sr", 0.6843, 0.6715, 0.8192], ["Sr", 0.765, 0.1258, 0.444], ["O", 0.4236, 0.1983, 0.9922], ["Sr", 0.1066, 0.554, 0.0331], ["N", 0.2586, 0.5972, 0.5632], ["Sr", 0.293, 0.0385, 0.702], ["Sr", 0.0215, 0.0372, 0.8781], ["Sr", 0.1106, 0.2854, 0.513], ["N", 0.9189, 0.8084, 0.181], ["Sr", 0.0973, 0.4391, 0.2732], ["O", 0.3427, 0.4454, 0.8295], ["Al", 0.0138, 0.872, 0.2718], ["O", 0.4875, 0.7626, 0.9319], ["O", 0.6849, 0.7858, 0.6669], ["Al", 0.2174, 0.4954, 0.477], ["O", 0.9566, 0.318, 0.237], ["O", 0.0902, 0.2513, 0.898], ["Sr", 0.765, 0.895, 0.2882], ["N", 0.8311, 0.5639, 0.7451], ["Sr", 0.9657, 0.1261, 0.2799], ["O", 0.9425, 0.7479, 0.6002], ["O", 0.714, 0.4249, 0.2671], ["N", 0.6588, 0.9497, 0.4493], ["O", 0.5176, 0.0564, 0.1313], ["Sr", 0.8159, 0.8849, 0.5511], ["N", 0.2844, 0.1878, 0.8171], ["O", 0.3744, 0.9314, 0.3554], ["O", 0.6974, 0.9323, 0.9848], ["Sr", 0.1983, 0.5175, 0.7498], ["O", 0.2101, 0.8897, 0.4956], ["Sr", 0.9546, 0.4622, 0.6267], ["Sr", 0.7719, 0.9595, 0.8053], ["Sr", 0.6552, 0.2406, 0.2105], ["Sr", 0.5596, 0.7953, 0.5089], ["N", 0.8223, 0.3511, 0.5403], ["O", 0.0732, 0.4896, 0.4687], ["Al", 0.3261, 0.1059, 0.9332], ["Sr", 0.8641, 0.2078, 0.6936], ["O", 0.5928, 0.2033, 0.4094], ["Al", 0.4035, 0.1362, 0.1201], ["O", 0.5568, 0.5543, 0.7678], ["Al", 0.0156, 0.3573, 0.8407], ["O", 0.0292, 0.5004, 0.8557], ["O", 0.8565, 0.6466, 0.3628], ["O", 0.3482, 0.0884, 0.5067], ["Al", 0.1495, 0.2175, 0.7711], ["Sr", 0.2677, 0.7711, 0.6406], ["O", 0.5085, 0.3594, 0.5991], ["Sr", 0.5283, 0.0402, 0.3221], ["O", 0.8643, 0.0504, 0.6032], ["N", 0.4186, 0.8942, 0.6021], ["Sr", 0.3011, 0.8352, 0.9534], ["O", 0.6092, 0.5925, 0.4786], ["O", 0.0672, 0.7446, 0.3105], ["Sr", 0.8766, 0.4383, 0.3647], ["O", 0.922, 0.8591, 0.886], ["Sr", 0.2548, 0.8028, 0.3019], ["Sr", 0.687, 0.4155, 0.7209], ["Sr", 0.2489, 0.0902, 0.3185], ["O", 0.8427, 0.5911, 0.9752], ["Sr", 0.0647, 0.6878, 0.4852], ["Sr", 0.2799, 0.3301, 0.959], ["Al", 0.146, 0.0139, 0.0959], ["N", 0.2073, 0.7174, 0.8146], ["N", 0.6602, 0.2683, 0.8313], ["O", 0.095, 0.137, 0.413], ["Sr", 0.7837, 0.7647, 0.0473], ["O", 0.9753, 0.5651, 0.1896], ["O", 0.1052, 0.0978, 0.7096], ["Sr", 0.8298, 0.433, 0.1034]]}, "structure_after_r2scan": {"lattice_angstrom": [[13.073, 0.462, 0.196], [0.462, 12.33, 0.027], [0.196, 0.027, 12.587]], "sites_fractional": [["Sr", 0.7277, 0.6525, 0.5787], ["O", 0.9454, 0.9535, 0.3784], ["N", 0.8403, 0.3693, 0.8165], ["Sr", 0.5071, 0.8694, 0.7824], ["Sr", 0.6335, 0.6192, 0.2635], ["Sr", 0.5302, 0.8573, 0.0573], ["O", 0.0454, 0.0556, 0.0887], ["Sr", 0.4292, 0.2579, 0.4553], ["Sr", 0.0543, 0.0042, 0.5338], ["Sr", 0.6258, 0.0192, 0.6088], ["Al", 0.7392, 0.2911, 0.8959], ["N", 0.2138, 0.3887, 0.1128], ["Sr", 0.4499, 0.5581, 0.5933], ["Al", 0.9521, 0.6733, 0.2869], ["Sr", 0.8699, 0.1232, 0.033], ["Al", 0.3423, 0.9632, 0.507], ["Sr", 0.9849, 0.7376, 0.784], ["Sr", 0.4727, 0.2889, 0.7408], ["Sr", 0.5778, 0.1131, 0.9274], ["O", 0.513, 0.0904, 0.7498], ["Sr", 0.5115, 0.5261, 0.8845], ["O", 0.7645, 0.2896, 0.0334], ["O", 0.3787, 0.9628, 0.9043], ["Sr", 0.6408, 0.402, 0.4384], ["O", 0.4011, 0.1951, 0.2545], ["O", 0.7728, 0.1441, 0.8652], ["Al", 0.8587, 0.5189, 0.8559], ["N", 0.1415, 0.6602, 0.9057], ["O", 0.6619, 0.7844, 0.1735], ["N", 0.2749, 0.0682, 0.1145], ["N", 0.2802, 0.382, 0.4124], ["O", 0.7921, 0.1102, 0.2264], ["Sr", 0.1131, 0.2325, 0.0584], ["O", 0.1803, 0.8959, 0.0097], ["Sr", 0.355, 0.3939, 0.2281], ["O", 0.1326, 0.9213, 0.2424], ["Sr", 0.0415, 0.7963, 0.0398], ["N", 0.0813, 0.3457, 0.7444], ["Sr", 0.6833, 0.7006, 0.8271], ["Sr", 0.7706, 0.1445, 0.4333], ["O", 0.4066, 0.1787, 0.9995], ["Sr", 0.1011, 0.5382, 0.0525], ["N", 0.2388, 0.6235, 0.5369], ["Sr", 0.3375, 0.0587, 0.7231], ["Sr", 0.08, 0.9949, 0.8761], ["Sr", 0.1639, 0.2587, 0.5421], ["N", 0.9271, 0.7951, 0.2009], ["Sr", 0.1067, 0.3778, 0.2887], ["O", 0.3675, 0.4549, 0.8004], ["Al", 0.016, 0.8628, 0.2898], ["O", 0.4959, 0.7224, 0.9122], ["O", 0.6928, 0.8353, 0.6745], ["Al", 0.2138, 0.4966, 0.4761], ["O", 0.9746, 0.2999, 0.1889], ["O", 0.007, 0.208, 0.8939], ["Sr", 0.769, 0.9149, 0.2637], ["N", 0.8619, 0.5973, 0.7285], ["Sr", 0.9766, 0.1219, 0.2677], ["O", 0.0098, 0.8334, 0.618], ["O", 0.7277, 0.4412, 0.2601], ["N", 0.6692, 0.9439, 0.4305], ["O", 0.524, 0.0469, 0.1243], ["Sr", 0.8355, 0.877, 0.5264], ["N", 0.2267, 0.159, 0.8765], ["O", 0.4005, 0.9356, 0.3787], ["O", 0.6656, 0.8894, 0.9256], ["Sr", 0.1973, 0.5225, 0.7589], ["O", 0.2165, 0.9205, 0.4847], ["Sr", 0.9453, 0.4381, 0.625], ["Sr", 0.7878, 0.9565, 0.8032], ["Sr", 0.6679, 0.2633, 0.1943], ["Sr", 0.534, 0.8136, 0.4656], ["N", 0.8092, 0.3411, 0.5269], ["O", 0.0794, 0.4664, 0.4826], ["Al", 0.3127, 0.0776, 0.9658], ["Sr", 0.8821, 0.1914, 0.7016], ["O", 0.6054, 0.2221, 0.3788], ["Al", 0.4041, 0.125, 0.1323], ["O", 0.5964, 0.5857, 0.7105], ["Al", 0.9781, 0.3473, 0.8533], ["O", 0.9726, 0.4624, 0.937], ["O", 0.8769, 0.6482, 0.4081], ["O", 0.3243, 0.1107, 0.5249], ["Al", 0.1198, 0.2084, 0.7948], ["Sr", 0.2265, 0.7928, 0.6446], ["O", 0.5183, 0.3724, 0.5803], ["Sr", 0.5417, 0.0478, 0.3144], ["O", 0.8135, 0.0497, 0.6112], ["N", 0.4043, 0.8878, 0.6164], ["Sr", 0.3066, 0.7668, 0.9372], ["O", 0.5918, 0.614, 0.4549], ["O", 0.0661, 0.7353, 0.3453], ["Sr", 0.8793, 0.4443, 0.3639], ["O", 0.9269, 0.8843, 0.9123], ["Sr", 0.2485, 0.776, 0.3581], ["Sr", 0.6889, 0.4104, 0.6914], ["Sr", 0.2538, 0.0789, 0.3248], ["O", 0.7884, 0.594, 0.9581], ["Sr", 0.0345, 0.6676, 0.5176], ["Sr", 0.3117, 0.3393, 0.947], ["Al", 0.1655, 0.9834, 0.117], ["N", 0.1722, 0.7198, 0.8132], ["N", 0.6077, 0.3295, 0.8556], ["O", 0.0972, 0.1738, 0.3968], ["Sr", 0.7939, 0.7721, 0.0432], ["O", 0.9806, 0.5476, 0.2227], ["O", 0.0917, 0.1086, 0.6981], ["Sr", 0.8549, 0.4379, 0.1008]]}, "run_times": ["r²SCAN and HSE06 on the channel's crystal in our DFT code (8 atoms): 46 s on 16 vCPUs (Intel Xeon).", "melt, quench and vibrations of the glass with PET-MAD, 6 runs (108 atoms): 1,659 to 2,059 s each on 4 vCPUs (AMD EPYC).", "r²SCAN relaxation of the glass in our DFT code, 5 runs (108 atoms): 147 to 1,600 s each on 16 vCPUs (AMD EPYC, Intel Xeon).", "levels of the glass in our DFT code, once with HSE06 and twice with dielectric-dependent PBE0, 5 runs (108 atoms): 513 to 756 s each on 16 vCPUs (Intel Xeon).", "r²SCAN relaxation of the glass in our DFT code, with no result: 1,129 s on 16 vCPUs (Intel Xeon).", "melt and quench of the insulator on the channel with PET-MAD, 10 runs (235 atoms): 746 to 1,341 s each on 16 vCPUs (AMD EPYC, Intel Xeon).", "r²SCAN relaxation of the stack in our DFT code, 10 runs (235 atoms): 489 to 1,813 s each on 16 vCPUs (AMD EPYC, Intel Xeon)."]}